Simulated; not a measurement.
{"formula": "Co4Ni4Ir", "space_group": "I4/mmm", "property": "plasma frequency and Fermi velocity", "method": {"name": "r²SCAN", "program": "The DFT code and BoltzTraP2 26.3.1", "known_error": "In our tests on 28 metals, its plasma frequencies missed the measured ones by 13% in the median and were mostly too high, most of all in the magnets Fe and FeSn, at 1.7 and 2.6 times the measured."}, "notes": ["BoltzTraP2 interpolated the bands from 210 irreducible k-points. The sums over the Fermi surface are at 300 K, without spin–orbit coupling. The plasma frequency is Drude's, unscreened. All electrons are taken to have one mean free path λ, which isn't calculated. Correlations that make electrons heavier are left out.", "These are the figures of the magnetic order that is given, and can change much with that order.", "The remaining notes are on the crystal's structure and ground state.", "r²SCAN puts the magnetic metals Cr, Fe and Co too low in energy beside many of their compounds, so one that has been made can seem unstable, most of all where that element is among its competing phases.", "The magnetic orders were compared without spin–orbit coupling, which is strong on Ir, and can change which is lowest.", "r²SCAN can give a metal moments that are too large, or that the real one lacks, and can choose the wrong order."], "values": {"plasma_frequency_eV": 5.49, "rms_fermi_velocity_1e5_m_per_s": 3.53, "resistivity_times_mean_free_path_1e-16_ohm_m2": 8.15, "lowest_plasma_frequency_eV": 5.48, "highest_plasma_frequency_eV": 5.5, "resistivity_times_mean_free_path_along_best_axis_1e-16_ohm_m2": 7.29, "resistivity_times_mean_free_path_along_worst_axis_1e-16_ohm_m2": 8.66, "spin_polarisation_of_current_percent": 57}, "structure": {"cell": {"a": 7.461, "c": 3.59}, "sites": [["Co", "8i", 0.3397, 0, 0], ["Ni", "8h", 0.3298, 0.3298, 0], ["Ir", "2a", 0, 0, 0]], "relaxed_in": "r²SCAN", "starting_structure": "a calculated one from the Alexandria database"}, "ground_state": {"method": "r²SCAN", "program": "dft", "energy_above_hull_meV_per_atom": 26, "magnetic_order": "ferromagnetic"}, "notes_on_the_results": {"notes": ["The plasma frequency is 5.50 eV in the ab plane and 5.48 along c, with a root mean square of 5.49.", "The resistivity times λ is 8.66 × 10⁻¹⁶ Ω m² in the ab plane and 7.29 along c, with a harmonic mean of 8.15.", "The mean plasma frequency is 4.86 eV for the majority spin and 2.56 eV for the minority spin, which add in squares. In these sums the two spins have 0.16 and 0.87 states per eV and atom, with root-mean-square velocities of 7.89 and 1.79 × 10⁵ m/s. With one relaxation time, the current's spin polarisation is 57%, in favour of the majority spin."]}, "run_times": {"this_property": ["r²SCAN single point with band energies, 3 runs (9 atoms, 1,029 k-points, spin-polarised): from 10 s (bands at 110 k-points) to 18 s (bands at 320 k-points) on 16 vCPUs (AMD EPYC), summing to 39 s.", "BoltzTraP2, band interpolation and Boltzmann transport, 2 runs (9 atoms, 17 bands): 33 s (210 irreducible k-points) and 55 s (110 irreducible k-points) on 4 vCPUs (AMD EPYC).", "Together these used 16 vCPU-minutes."]}}